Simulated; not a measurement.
{"formula": "K2MnPO3F4", "space_group": "P2_1/c", "property": "electric field gradients and quadrupole couplings", "method": {"name": "r²SCAN+U (U = 1.7 eV on Mn)", "program": "dft", "known_error": "In our tests on 74 crystals, none a known magnet or with a U, 83 quadrupole couplings lay typically 10% from the measured ones, but small ones can be far off, and in four salts with nearly degenerate d orbitals Fe's Mössbauer splittings were mostly 1.6 to 3 times too large."}, "notes": ["The gradients are for atoms at rest. Vzz is the tensor's principal value of largest size. A coupling is the size of eQVzz/h, for the isotope's tabulated quadrupole moment Q (Stone, IAEA, INDC(NDS)-0833, 2021). A site's number counts its element's sites in the structure's order.", "The gradients are those of the magnetic state, whose order, uneven filling of the orbitals or slight distortion can give a site a gradient or an asymmetry that the structure's symmetry forbids. Where it makes a site's atoms differ, the largest is given. An NQR line leaves out the hyperfine field of that order, which would split it.", "The remaining notes are on the crystal's structure and ground state.", "In our tests on five chlorides and bromides, the gap in r²SCAN with a U was up to 1.5 eV too narrow. We have tested no fluoride, whose gap may be several eV too narrow.", "r²SCAN+U can choose the wrong magnetic order, or give one to a crystal that really has none."], "caution": "Some of these results are doubtful; see the notes after them.", "values": {"sites": {"K1": {"Vzz_1e21_V_per_m2": 1.63, "asymmetry": 0.74, "isotope": "39K", "quadrupole_coupling_size_MHz": 2.37, "highest_NQR_line_MHz": 1.29}, "K2": {"Vzz_1e21_V_per_m2": -1.62, "asymmetry": 0.68, "isotope": "39K", "quadrupole_coupling_size_MHz": 2.36, "highest_NQR_line_MHz": 1.27}, "Mn1": {"Vzz_1e21_V_per_m2": -4.59, "asymmetry": 0.55, "Vzz_axis": "at 86° to its shortest bond (to F)", "isotope": "55Mn", "quadrupole_coupling_size_MHz": 36.6, "highest_NQR_line_MHz": 10.4}, "Mn2": {"Vzz_1e21_V_per_m2": -6.5, "asymmetry": 0.94, "Vzz_axis": "at 89° to its shortest bond (to F)", "isotope": "55Mn", "quadrupole_coupling_size_MHz": 51.9, "highest_NQR_line_MHz": 13.9}, "P": {"Vzz_1e21_V_per_m2": 7.93, "asymmetry": 0.54}, "O1": {"Vzz_1e21_V_per_m2": 9.56, "asymmetry": 0.32, "isotope": "17O", "quadrupole_coupling_size_MHz": 5.92, "highest_NQR_line_MHz": 1.74}, "O2": {"Vzz_1e21_V_per_m2": 8.67, "asymmetry": 0.6, "isotope": "17O", "quadrupole_coupling_size_MHz": 5.37, "highest_NQR_line_MHz": 1.52}, "O3": {"Vzz_1e21_V_per_m2": 7.41, "asymmetry": 0.22, "isotope": "17O", "quadrupole_coupling_size_MHz": 4.59, "highest_NQR_line_MHz": 1.36}, "F1": {"Vzz_1e21_V_per_m2": 10.7, "asymmetry": 0.05}, "F2": {"Vzz_1e21_V_per_m2": 5.0, "asymmetry": 0.67}, "F3": {"Vzz_1e21_V_per_m2": 10.1, "asymmetry": 0.06}, "F4": {"Vzz_1e21_V_per_m2": 16.1, "asymmetry": 0.04}}}, "structure": {"cell": {"a": 6.78, "b": 7.499, "c": 13.894, "beta": 104.52}, "sites": [["K", "4e", 0.1038, 0.3405, 0.2538], ["K", "4e", 0.4897, 0.251, 0.558], ["Mn", "2a", 0, 0, 0], ["Mn", "2c", 0, 0, 0.5], ["P", "4e", 0.2911, 0.7393, 0.154], ["O", "4e", 0.1468, 0.6026, 0.6259], ["O", "4e", 0.2675, 0.5997, 0.0715], ["O", "4e", 0.3015, 0.6721, 0.2557], ["F", "4e", 0.1134, 0.0558, 0.3964], ["F", "4e", 0.0943, 0.254, 0.0667], ["F", "4e", 0.2332, 0.5026, 0.4546], ["F", "4e", 0.4917, 0.1809, 0.8463]], "relaxed_in": "r²SCAN+U (U = 1.7 eV on Mn)", "starting_structure": "a measured one from the Crystallography Open Database"}, "ground_state": {"method": "r²SCAN+U", "program": "dft", "energy_above_hull_meV_per_atom": 0, "magnetic_order": "antiferromagnetic"}, "notes_on_the_results": {"notes": ["By Löwdin's projections, Mn1's d orbitals hold 4.90 electrons, and dxy + dx²−y² − (dxz + dyz)/2 − dz² is −0.47, with z along the axis of Vzz; Mn2's d orbitals hold 4.90 electrons, and dxy + dx²−y² − (dxz + dyz)/2 − dz² is −0.47, with z along the axis of Vzz. These counts move charge from anions to cations, so they compare only between sites with like neighbours, and to about 0.03 electron. A positive imbalance makes Vzz more positive, but uneven p orbitals, which aren't counted, often outweigh it.", "Where the asymmetry is near 1, Vzz's sign and axis say little.", "The remaining notes are on the crystal's structure and ground state.", "The crystal's relaxation moved far from the starting structure.", "The electrons with a U may settle in several states, and this is the lowest that a search found in this cell."]}, "run_times": {"this_property": ["r²SCAN+U single point with electric field gradients (44 atoms, 75 k-points, spin-polarised): 3.4 min on 16 vCPUs (Intel Xeon).", "r²SCAN+U single point (44 atoms, 75 k-points, spin-polarised): 3.5 min on 16 vCPUs (AMD EPYC).", "Together these used 1.8 vCPU-hours."]}}